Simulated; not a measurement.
{"formula": "C10H18O2", "space_group": "P2_1", "property": "band gap under pressure", "method": {"name": "r²SCAN+rVV10, from cells of slightly less and more volume with the shape and atoms relaxed, at 0 K", "program": "dft", "known_error": "In our tests of r²SCAN on nine mostly stiff crystals without moments, the gap's dE/d ln V was on average 1.0 eV from the measured one and its dE/dP 7 meV per GPa, though a soft crystal's error per GPa can be many times that."}, "notes": ["The remaining notes are on the crystal's structure and ground state.", "In a crystal of molecules, the gap in r²SCAN+rVV10 was typically 35 to 45% narrower than by G₀W₀ in our tests."], "caution": "Some of these results are doubtful; see the notes after them.", "values": {"gap_slope_with_pressure_meV_per_GPa": null, "gap_slope_with_log_volume_eV": null, "least_direct_gap_slope_with_log_volume_eV": null, "hydrostatic_bulk_modulus_GPa": null}, "structure": {"cell": {"a": 5.264, "b": 9.515, "c": 9.166, "beta": 91.13}, "sites": [["C", "2a", 0.1088, 0, 0.2493], ["C", "2a", 0.1672, 0.2248, 0.3932], ["C", "2a", 0.1798, 0.2219, 0.1121], ["C", "2a", 0.2231, 0.4506, 0.2512], ["C", "2a", 0.2408, 0.1411, 0.2547], ["C", "2a", 0.2535, 0.1459, 0.5301], ["C", "2a", 0.2718, 0.1402, 0.9803], ["C", "2a", 0.2655, 0.8695, 0.2436], ["C", "2a", 0.2899, 0.3699, 0.39], ["C", "2a", 0.3014, 0.3673, 0.1177], ["H", "2a", 0.0276, 0.7341, 0.8957], ["H", "2a", 0.0184, 0.4702, 0.2461], ["H", "2a", 0.1801, 0.0376, 0.9693], ["H", "2a", 0.1783, 0.6616, 0.6459], ["H", "2a", 0.1572, 0.7838, 0.194], ["H", "2a", 0.1651, 0.0422, 0.5369], ["H", "2a", 0.201, 0.2064, 0.6261], ["H", "2a", 0.2294, 0.4267, 0.4872], ["H", "2a", 0.2347, 0.1988, 0.8796], ["H", "2a", 0.2515, 0.4235, 0.0168], ["H", "2a", 0.3172, 0.5531, 0.2531], ["H", "2a", 0.31, 0.8396, 0.357], ["H", "2a", 0.4456, 0.8864, 0.1898], ["H", "2a", 0.4464, 0.1235, 0.2602], ["H", "2a", 0.4597, 0.1321, 0.5321], ["H", "2a", 0.477, 0.1228, 0.9896], ["H", "2a", 0.4961, 0.3568, 0.3994], ["H", "2a", 0.509, 0.3545, 0.1192], ["O", "2a", 0.1024, 0.7462, 0.6045], ["O", "2a", 0.1242, 0.4939, 0.7487]], "relaxed_in": "r²SCAN+rVV10", "starting_structure": "a measured one from the Crystallography Open Database"}, "ground_state": {"method": "r²SCAN+rVV10", "program": "dft", "energy_above_hull_meV_per_atom": 89, "band_gap_eV": 4.12, "magnetic_order": "none"}, "notes_on_the_results": {"notes": ["Under pressure the structure rearranges, with atoms moving by up to 0.17 Å, so the numbers that follow may be far off, and don't count as results. With 2% less and more volume (steps of 0.02 in ln V), and the shape and atoms relaxed, the pressure changes by +0.26 and −0.20 GPa, which is a bulk modulus of 11.4 GPa. Each 1% of volume changes a by 0.31%, b by 0.31% and c by 0.37%, and the angles too. The r²SCAN+rVV10 gap changes by −22 meV when squeezed and by +20 meV when stretched, so dE/d ln V is 1.04 eV and dE/dP is −91.4 meV per GPa. The least direct gap changes by −24 meV when squeezed and by +46 meV when stretched. Those make no single slope. The squeezed side alone gives a dE/d ln V of 1.19 eV and the stretched side 2.29, and neither counts as a result.", "Its elastic constants didn't settle whether the structure is mechanically stable, and these results are for it with its symmetry kept.", "The remaining notes are on the crystal's structure and ground state.", "Its volume ends 7% smaller than in the measured structure from which it began. The calculation leaves out thermal and zero-point expansion."]}, "run_times": {"this_property": ["r²SCAN+rVV10 relaxation in a fixed cell, 9 runs (60 atoms, 90 k-points): from 32 s (1 step) to 2.1 min (13 steps) on 16 vCPUs (Intel Xeon), summing to 13 min.", "r²SCAN+rVV10 single point with band energies, 3 runs (60 atoms, 24 k-points): from 20 s to 39 s (both of those: bands at 70 k-points) on 16 vCPUs (Intel Xeon), summing to 83 s.", "Together these used 3.8 vCPU-hours."]}}